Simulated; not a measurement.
{"formula": "VFeAl", "space_group": "I4mm", "property": "relaxed structure and formation energy", "method": {"name": "r²SCAN", "program": "dft", "known_error": "On magnetic metals in our tests, it missed measured formation enthalpies by 0.08 eV per atom and volumes by 2% on average. Its competing phases and elements may have used any of our builds. Put on one zero, their energies agreed within 0.13 meV per atom in nine of ten, but about one magnetic run in fifty ended in another state."}, "notes": ["A learned potential took the relaxation's first steps, and DFT finished it. No distortion of lower symmetry was looked for, except any that an order of spins or orbitals brings, so the crystal may be unstable against one.", "In our tests the cohesive energies of 22 transition metals missed by 0.4 eV per atom on average, and a compound carries its elements' errors in proportion.", "The states at the Fermi level are averaged over about 0.1 eV.", "The formation energy is relative to bcc V, ferromagnetic bcc Fe and fcc Al.", "Our list of phases has no other structure of this formula, so none was compared.", "r²SCAN puts the magnetic metals Cr, Fe and Co too low in energy beside many of their compounds, so one that has been made can seem unstable, most of all where that element is among its competing phases. In our tests, the formation energies of CoSb, Co₂P, Zr₂Co, HfCo₂, FeGe, FeSi and Cr₃Si lay about 0.1 to 0.2 eV per atom above measured ones, but those of Pt's alloys with Cr or Fe (CrPt₃, FePt, FePt₃ and Fe₃Pt) lay about as far below.", "r²SCAN can give a metal moments that are too large, or that the real one lacks, and can choose the wrong order."], "caution": "Some of these results are doubtful; see the notes after them.", "structure": {"cell": {"a": 2.94, "c": 8.907}, "sites": [["V", "2a", 0, 0, 0], ["Fe", "2a", 0, 0, 0.3595], ["Al", "2a", 0, 0, 0.6879]], "relaxed_in": "r²SCAN", "before_relaxation": {"source": "a calculated one from the Alexandria database", "space_group": "I4mm", "cell": {"a": 2.868, "c": 9.122}, "sites": [["V", "2a", 0, 0, 0], ["Fe", "2a", 0, 0, 0.3564], ["Al", "2a", 0, 0, 0.6899]]}}, "values": {"formation_energy_eV_per_atom": -0.196, "energy_above_hull_meV_per_atom": 97, "cohesive_energy_eV_per_atom": 4.51, "band_gap_eV": 0.0, "states_at_fermi_level_per_eV_per_atom": 0.72, "unenhanced_sommerfeld_coefficient_mJ_per_K2_per_mol_of_atoms": 1.69, "density_g_per_cm3": 5.77, "volume_Å3_per_atom": 12.83, "magnetic_order": "ferrimagnetic", "kind_of_order_is_decided_in_this_method": false, "net_moment_μB_per_formula_unit": 0.68, "dimensions_of_bonding": 3, "is_polar": true, "nearest_neighbours_Å": {"V–Fe": 2.43, "Fe–Al": 2.58}, "neighbours": {"V": "4 Fe at 2.43 Å, 5 Al (4 at 2.67 and 1 at 2.78 Å) and 4 V at 2.94 Å", "Fe": "4 V at 2.43 Å and 5 Al (4 at 2.58 and 1 at 2.92 Å)", "Al": "5 Fe (4 at 2.58 and 1 at 2.92 Å), 5 V (4 at 2.67 and 1 at 2.78 Å) and 4 Al at 2.94 Å"}, "shortest_distances_of_other_pairs_Å": {"Fe–Fe": 2.94}, "lowest_mixture_of_other_formulas": [{"formula": "Fe2VAl", "space_group": "Fm-3m", "share_of_atoms": 0.667, "formation_energy_eV_per_atom": -0.264, "structure_is_from": "the Materials Project"}, {"formula": "VAl", "space_group": "P2_1/m", "share_of_atoms": 0.333, "formation_energy_eV_per_atom": -0.351, "structure_is_from": "OQMD"}], "energy_above_that_mixture_meV_per_atom": 97}, "notes_on_the_results": {"notes": ["The hull is built from a list of measured and predicted phases of these elements, in the same method. Most of those were relaxed by a learned potential and then loosely by DFT, which in a few left the potential's cell as it was. Where a further search of such a phase's structure and magnetic order ended lower and lowers the hull, that result counts.", "The magnetic order is undecided, since the lowest states are too close to rank with confidence."]}, "run_times": {"relaxation_and_ground_state": ["The learned potential PET-OMat, first guess at the structure, which DFT may not use (3 atoms): 9 s on 4 vCPUs (AMD EPYC).", "r²SCAN single point, 3 runs (3 atoms, spin-polarised): from 8 s (243 k-points) to 24 s (1,200 k-points, light settings) on 4 vCPUs (AMD EPYC), summing to 55 s.", "r²SCAN relaxation (3 atoms, 972 k-points, spin-polarised, 9 steps): 19 s on 4 vCPUs (AMD EPYC).", "r²SCAN relaxation, 5 runs (spin-polarised): from 14 s (6 atoms, 504 k-points, 8 steps) to 26 s (3 atoms, 6,561 k-points, 6 steps) on 16 vCPUs (AMD EPYC), summing to 1.7 min.", "r²SCAN single point, 15 runs (light settings): from 6 s (3 atoms, 1,176 k-points, spin-polarised) to 20 s (6 atoms, 588 k-points, spin-polarised) on 4 vCPUs (AMD EPYC), summing to 2.9 min.", "r²SCAN single point, 4 runs (spin-polarised): from 10 s (12 atoms, 300 k-points, light settings) to 37 s (6 atoms, 3,200 k-points) on 16 vCPUs (AMD EPYC), summing to 76 s.", "r²SCAN single point with band energies (3 atoms, 6,400 k-points, bands at 544 k-points, spin-polarised): 13 s on 16 vCPUs (AMD EPYC).", "Together these used 69 vCPU-minutes."]}}